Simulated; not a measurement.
{"formula": "Sc2HfP3", "space_group": "C2/m", "property": "plasma frequency and Fermi velocity", "method": {"name": "r²SCAN", "program": "The DFT code and BoltzTraP2 26.3.1", "known_error": "In our tests on 28 metals, its plasma frequencies missed the measured ones by 13% in the median and were mostly too high, most of all in the magnets Fe and FeSn, at 1.7 and 2.6 times the measured."}, "notes": ["BoltzTraP2 interpolated the bands from 282 irreducible k-points. The sums over the Fermi surface are at 300 K, without spin–orbit coupling. The plasma frequency is Drude's, unscreened. All electrons are taken to have one mean free path λ, which isn't calculated. Correlations that make electrons heavier are left out."], "structure": {"cell": {"a": 6.461, "b": 11.191, "c": 6.472, "beta": 109.43}, "sites": [["Sc", "2a", 0, 0, 0], ["Sc", "2d", 0, 0.5, 0.5], ["Sc", "4g", 0, 0.3343, 0], ["Hf", "4h", 0, 0.1667, 0.5], ["P", "4i", 0.2472, 0, 0.7475], ["P", "8j", 0.2496, 0.1676, 0.2521]], "relaxed_in": "r²SCAN", "starting_structure": "a calculated one from the Alexandria database"}, "values": {"plasma_frequency_eV": 4.5, "rms_fermi_velocity_1e5_m_per_s": 7.6, "resistivity_times_mean_free_path_1e-16_ohm_m2": 18.9, "lowest_plasma_frequency_eV": 4.18, "highest_plasma_frequency_eV": 4.77, "resistivity_times_mean_free_path_along_best_axis_1e-16_ohm_m2": 17.3, "resistivity_times_mean_free_path_along_worst_axis_1e-16_ohm_m2": 21.9}, "ground_state": {"method": "r²SCAN", "program": "dft", "energy_above_hull_meV_per_atom": 0, "magnetic_order": "none"}, "notes_on_the_results": {"notes": ["The plasma frequency is 4.77 eV at 10° from [10−1], 4.54 along b and 4.18 at 10° from [101], with a root mean square of 4.50. On their own k-mesh, these sums have 0.25 states per eV and atom at the Fermi level.", "The resistivity times λ is 17.3 × 10⁻¹⁶ Ω m² at 11° from [10−1], 18.2 along b and 21.9 at 11° from [101], with a harmonic mean of 18.9."]}, "run_times": {"this_property": ["r²SCAN single point with band energies, 3 runs (12 atoms, 6×6×6 k-mesh): from 13 s (bands at 100 k-points) to 17 s (bands at 320 k-points) on 16 vCPUs (AMD EPYC), summing to 44 s.", "BoltzTraP2, band interpolation and Boltzmann transport, 2 runs (12 atoms): 8 s (6 bands, 100 irreducible k-points) and 10 s (7 bands, 282 irreducible k-points) on 4 vCPUs (AMD EPYC).", "Together these used 13 vCPU-minutes."]}}